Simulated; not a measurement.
{"film": "Mo5Si3", "face": "Mo₅Si₃(110)", "precursor": "MoF6", "co_reactants": ["SiCl4", "H2"], "about": "A calculated cycle of thermal atomic layer deposition (ALD), in growth on one face of the film itself, so it says nothing of nucleation on another material. Its values are calculated, and use a measurement only where they say so. The precursor and the process may never have been tried, and volatility wasn't calculated. * marks an adsorbed species, (g) a gas and (s) a solid. Formulas show which atoms are joined, and no multiple bonds.", "caveat": "In rev-vdW-DF2's tests of this slab with Cl, CO and an adatom, a finer k-mesh than the energies' moved an energy of adsorption by up to 0.01 eV (0.7%), a wider cell (where the site was the same) by 0.010 eV (0.5%), and more held layers by 0.11 eV (5.8%), where the percentages are of those energies' mean size.", "series": ["Thermal ALD on Mo₅Si₃(110) with SiCl4 and then H2, in which the metal's precursor changes", "Thermal ALD on Mo₅Si₃(110) from MoF6, in which the co-reactant changes", "Thermal ALD from MoF6 and SiCl4 and then H2, in which the film or its face changes"], "conditions": "MoF6 at 10 Pa for 2 s, then SiCl4 at 100 Pa for 10 s, then H2 at 100 Pa for 10 s, each followed by 5 s in vacuum.", "method": {"slab": "The slab was cut from the crystal at rev-vdW-DF2's lattice (a = 9.661, c = 4.905 Å), and is 6.8 Å thick, with its lowest 39% of atoms held and Si outermost. In rev-vdW-DF2 it had the lowest surface energy of 18 endings of 3 low-index faces that aren't polar, each in its smallest cell, at chemical potentials midway between those of the film's equilibria with its two neighbouring solids.", "dft": "Plane-wave PAW DFT in our DFT code. Each adsorbed fragment and each step was calculated alone on a slab about 11 to 14 Å wide. Learned potentials proposed poses and paths, and rev-vdW-DF2 gave the structures and the adsorbates' harmonic vibrations. r²SCAN+rVV10, optB88-vdW and RPBE are single points on those. optB88-vdW is close kin to rev-vdW-DF2, so their agreement shows little. RPBE has no dispersion, and can leave a molecule unbound on those structures, which acts as a false barrier to its landing, so its kinetics means little for bulky precursors.", "network": "The steps were listed by rule: the loss of each ligand, the scissions of small fragments, chosen transfers of H and of ligands, and the ways to volatile products. A step outside that list may be faster. A metal complex or silane that any of our cycles doses is taken only in the pose in which it lands, even where a step makes it on the face. Some have a form that is lower by 0.2 to about 2 eV, so such a step can be far too slow.", "rates": "Harmonic transition-state theory, on the adsorbates' own modes less a saddle's lowest, with those under 50 cm⁻¹ raised to that, and ideal gases with their full entropy. There's no tunnelling, and equivalent paths count once. Diffusion and a molecule's landing in its adsorbed state are assumed to have no barrier. An atom joins or leaves a solid, with no barrier, as a bare adatom. On a flat face a lone one usually lies well above the solid, so the last ligand may leave more easily at a real step or island. A metal atom can also do so with one of the face's O, as at a kink, and in a further run with one halogen. Either can give etching, which may or may not be real. Where DFT's layers of a compound film's own elements, or of Al or Zn, gather into islands, atoms also pass straight between those and the solids, which can speed etching as well as growth, though a step's values are a lone adatom's. Other atoms first have to leave theirs.", "simulation": "Our own mean-field rate equations, with 15 sites a nm² and nothing fitted to measurements, ran from the clean face for up to 100 cycles. Residues can go on building up for thousands, so even a growth that isn't marked as still changing may later fall, or stop. By-products never return, one with a metal, Si or B but no C or H leaves no faster than its vapour pressure in that functional allows (where it isn't also a reactant, and the calculated solids and 100 Pa of O2 can make it up; RPBE's is often many powers of ten above the others', and can give false etching), and the face keeps its structure. In a cycle, residues stay on top and block the face, and a solid that their chemical potentials favour is only noted. The precursor was also run by itself, on the steps that all its cycles on this face share, and once more with its metal's carbides, nitrides, oxides and phosphides free to grow and one atomic layer of the film within reach. Any carbon of its own can also become graphite, with no barrier, in a third such run, and in no other. In those three its own O, and its N except on a nitride, are crowded as its other fragments are. No other solid has a surface of its own, so the model can miss the growth of an oxide that ends a real window. The cycles ended sooner only where they repeated exactly, or were very slow to integrate. Any others are marked as still changing if their deposit varied by over 5% plus 0.005 atoms a nm² in the last 30, unless they swing. A swing's mean can depend on the time steps. The metal and each calculated compound of the film's two elements can grow, with no barrier to nucleation or to mixing, though a bare metal atom reaches a compound only through its pure solid, and one atomic layer of the earlier film can react in each cycle, or in the whole of a reactant's run by itself. Many windows rest on that depth. Si or B that nothing takes up stays adsorbed, so its dose limits itself by assumption. Bare foreign adatoms that are under 1e-20 a site name no solid, unless the face also holds islands of them, or bare carbon chains.", "crowding": "A fragment's binding weakens as in DFT's layers of it, or of one with the same two or more atoms other than H, and steeply beyond the densest, which a small cell can make too sharp for a large ligand. Any other, and NH3, is raised by the layer's spreading pressure times its van der Waals footprint, and if it's volatile by at most its binding. Any attraction in DFT's layers is left out, unless single atoms gather into islands. A gas with a calculated vapour pressure counts as volatile above 1e-4 Pa, a sharp switch that can itself start or stop the growth. Only this cycle's own layers lend their curves, so another cycle on this face may crowd the same fragment differently. A molecule that may lie on top of the layer takes almost no room, so one that evaporates slowly can pile up past a layer. A metal complex's saddle is raised as its reactants are, and any other by the mean of its two sides. There are no hydrogen bonds between unlike species, so NH3 and H2O are hindered too much. In 5678 of our rev-vdW-DF2 calculations of a fragment or a saddle in a layer of another, made after this rule was chosen, the mean rise was 0.52 eV, and 0.80 eV by this rule, whose mean error was 0.50 eV (77% of the rises' mean size). 40% of those layers were of O, CO, Cl or F, and 75% on pure metals. A full layer can jam, since a step's products need their whole size in it, which can give a false lack of growth. Growth can be very sensitive to those sizes: making one residue 7% smaller cut one cycle's a hundredfold, and giving fragments that differ only in H their own sizes, in place of one, moved some onsets by over 200 K, in several functionals alike. The model also assumes that H crowds only H, that bare metal atoms crowd only each other, that a co-reactant's own O, N, halogen, Si, B, Al or Zn species crowd only each other (but for O beside a halide or oxide precursor), and that all the rest crowd each other. In DFT's layers those groups do crowd each other. The assumption stands in for a real layer's defects and for reactions on top of it, so the groups' amounts can add up to more than a real face holds. One further run has a single group."}, "checks_against_measurements": ["This model missed our pass mark against published processes (70% of each outcome right, and temperatures within 50 K, better than guessing their median and 75% in order). So did an earlier version, whose cases guided its changes. It ran at its own doses, on flat faces, and is fitted to no case, but wasn't built blind to any. Growth counted, self-limited or not, at any temperature that the paper tried, unless one foreign solid stayed favoured. The figures are rev-vdW-DF2's. Its new cases are too few for a pass. Of 6 processes that grew the metal, it grew it in 3, but all of those are just old cases with one more dose. In 6 that grew an oxide or a nitride, it grew no metal, but nothing else either. For 7 precursors, its temperatures of decomposition were a mean 219 K from the published ones (42% of the absolute temperature; +162 K with its sign), or 120 K (23%; +40 K) if their carbon can become graphite, against 85 K for guessing their median. Many of the published ones are only upper bounds, and one is disputed. On the old cases, which are no test of the changes, it grew the metal in 19 of the 24 that did (RPBE in 4, and rev-vdW-DF2 in 2 if every adsorbate crowds every other), and wrongly in 3 of the 11 that didn't. It was off by 78 K (16%; +58 K) in 18 lowest reported temperatures of growth, against 47 K for guessing, and by 267 K (50%; +255 K) in 8 of decomposition, or 126 K (24%; +37 K) with graphite, against 86 K. Temperatures outside 50 to 650 °C count as those ends, and without graphite 9 of the 15 precursors didn't decompose below 650 °C. Most of the processes that grew the metal burn the ligands of Ru, Rh or Ir, and none confirms the model's growth from a chloride, or of a silicide or an aluminide.", "The model also missed our pass mark on published processes for Co, Cu, Ni, Pt, W and four nitrides, with no silicide or aluminide among them. They were listed beforehand, but the model was then changed after runs on closely related cycles, and a few weren't calculated. In rev-vdW-DF2 it grew the metal in 13 of 15 that did (7 if every adsorbate crowds every other, and 4 in RPBE), though two of those were only a Cu precursor's own decomposition. The count stayed at 13 until more of nitrogen's steps were added, which made it 14, but that came after these results had been seen, so the gain is no test. It grew the metal in just 2 of 12 more that had been set aside as poorer tests. It grew a conducting nitride in 2 of 10 that did, and only from 450 °C. Of 28 that gave an oxide, another nitride or nothing, it wrongly grew the conductor in 11 (4 with that crowding), and nothing in 14. With O₂ or O₃ as the only co-reactant, all 12 processes of Co, Cu, Ni and W really gave oxides, but it gave the metal in 7. It was off by a mean 122 K (23% of the absolute temperature; +89 K with its sign) in 11 lowest reported temperatures of growth, most of all on the nitrides, against 79 K for guessing their median. In 11 temperatures of decomposition, many only bounds and none on Cu or Ni, it was off by 264 K (51%; +264 K), or 135 K (26%; +84 K) with graphite, against 66 K. Those figures count as 650 °C the 2 that didn't grow below that, and the 7 that didn't decompose (1 with graphite).", "Against the tabulated enthalpies of 26 whole reactions of 12 precursors (halides, carbonyls and RuO₄), for each molecule of precursor, the mean absolute error was 1.57 eV (47% of the mean size) in rev-vdW-DF2, 1.59 (47%) in r²SCAN+rVV10, 1.94 (57%) in optB88-vdW and 1.76 (52%) in RPBE. Every one was too far uphill in every method, so the methods' spread doesn't show this error. VASP repeated three of them in all but RPBE, and was a further 0.05 to 0.36 eV uphill (2% to 13% of the error). In rev-vdW-DF2, 93 differences between them of over 0.3 eV (5.1 on average) were 15% off, and 95% had the right sign. So rev-vdW-DF2 missed our pass mark (0.5 eV and 15%). For 3 that burn two precursors' ligands, the mean absolute error was 5.53 eV (8.9% of the mean size) in rev-vdW-DF2, 4.46 (7.1%) in r²SCAN+rVV10, 5.67 (9.1%) in optB88-vdW and 4.88 (7.8%) in RPBE. So rev-vdW-DF2 missed our pass mark (the same).", "Against 15 barriers of small molecules on Ru, Rh, Ir and NiAl, derived from measurements (three are those of functionals that match molecular beams, one of them RPBE), the mean absolute error was 0.41 eV (46% of the mean size) in rev-vdW-DF2, 0.50 (55%) in r²SCAN+rVV10, 0.35 (39%) in optB88-vdW and 0.16 (18%) in RPBE. On average rev-vdW-DF2 put the 7 from the gas 0.56 eV (77%) too low, the 5 splittings on the surface 0.29 eV (31%) too low and the 3 recombinations 0.28 eV (22%) too high. In rev-vdW-DF2, 29 differences between them of over 0.2 eV (0.87 on average) were 58% off, and 86% had the right sign. So rev-vdW-DF2 missed our pass mark (0.2 eV and 25%, with differences under 50% off and 85% right in sign). RPBE met it. Trends between faces are barely tested. No measured case had a halogen, a precursor or a large ligand, or was on Mo or a silicide.", "Against 9 binding energies of H, O and small molecules on Ru, Rh and Ir, derived from measurements, the mean absolute error was 0.33 eV (29% of the mean size) in rev-vdW-DF2, 0.49 (43%) in r²SCAN+rVV10, 0.33 (29%) in optB88-vdW and 0.29 (25%) in RPBE. In rev-vdW-DF2, all of them were too strong. RPBE's error is mostly that of NH₃ and two alkanes, which it binds too weakly or not at all. In rev-vdW-DF2, 7 differences between them of over 0.2 eV (0.61 on average) were 25% off, and 100% had the right sign. So rev-vdW-DF2 missed our pass mark (0.2 eV and 25%, with differences under 50% off and 85% right in sign). Trends between faces are barely tested. No measured case had a halogen, a precursor or a large ligand, or was on Mo or a compound."], "this_network": {"fragments": 50, "steps": {"with a saddle": 67, "with no saddle on their lowest proposed path": 1, "with an estimated top": 1, "dropped, since a fragment of theirs falls apart by itself": 2}, "layers": 9}, "how_steps_are_given": "Each functional's list is the reaction energy and the barrier (electronic, in eV), and log10 of the rate constant per second at 200, 300 and 400 °C. All are for the bare face, and count from reactants that lie apart, so crowding changes them. A rate is the constant times each reactant's coverage, and a landing's is for one site at its dose's pressure. The bonds and the prefactor are rev-vdW-DF2's, and the prefactor goes with the electronic barrier at 300 °C. The lists of fastest steps rank only scissions, chosen transfers and desorption, and not additions or most other reverse steps, which may be faster.", "cycle": {"simulation": "rev-vdW-DF2's at 400 °C", "outcome": "self-limited growth, off the film's composition", "its last cycle's balance for each Mo atom, to two figures, without traces but with side reactions, which an endless supply of gas can make huge": "77 MoF6(g) + 1.3 SiCl4(g) + 43 H2(g) → Mo(s) + 73 MoF5(g) + 3 MoF4(g) + 1.3 SiF4(g) + 5 HCl(g) + 80 HF(g)", "route": "One closed route along that cycle's net flows, for one unit of Mo. Others run beside it, so its net reaction needn't be the balance. On balance this route takes up no SiCl4.", "net": {"reaction": "MoF6(g) + 3 H2(g) → Mo(s) + 6 HF(g)", "electronic energy, and free energy at 200, 300 and 400 °C with each gas at 1 bar, in eV": {"rev-vdW-DF2": [1.44, 0.23, -0.1, -0.42], "r²SCAN+rVV10": [1.54, 0.34, 0.01, -0.31], "optB88-vdW": [1.88, 0.67, 0.34, 0.02], "RPBE": [1.14, -0.07, -0.39, -0.71]}, "agreement": "The functionals disagree on the sign at 300 °C, where they differ by up to 0.73 eV, or 348% of its mean size.", "by_other_methods": {"about": "Enthalpy at 298 K, partly from measurement. The gases and the solid's free atoms are in each method, in Gaussians, with rev-vdW-DF2's vibrations. The atoms condense by their elements' measured enthalpies of sublimation (CRC Handbook, 2000), and a compound forms from its elements in rev-vdW-DF2. It has no spin–orbit coupling, whose lowering of a heavy atom would put deposition further downhill. No rate or simulation uses it. Against the tabulated enthalpies of 12 reductions of gaseous halides and oxides by H₂, the mean absolute error was 0.46 eV (20% of the mean size) in ωB97M-V, 0.55 (23%) in ωB97M(2) and 0.35 (15%) in CCSD(T). So ωB97M-V missed our pass mark (0.5 eV and 15%). On the 26 reactions by which the slabs' methods were checked, the mean absolute error was 0.72 eV (21% of the mean size) in ωB97M-V, 0.85 (25%) in ωB97M(2) and 0.32 (9.4%) in CCSD(T). On the 3 that burn ligands, the mean absolute error was 1.68 eV (2.7% of the mean size) in ωB97M-V, 1.68 (2.7%) in ωB97M(2) and 0.32 (2.1%) in CCSD(T) (on the 1 that gave a value). No scored case had Rh or Ir.", "enthalpy_at_25_°C_eV": {"CCSD(T)": -1.06, "ωB97M-V": -0.62, "ωB97M(2)": -0.22}}}, "doses": [{"dose": "MoF6", "sum": "MoF6(g) → Mo(s) + 6 F*", "steps": [{"step": "MoF6(g) → MoF6*", "rev-vdW-DF2": [-1.53, 0.0, 3.7, 3.7, 3.7], "r²SCAN+rVV10": [-2.25, 0.0, 3.7, 3.7, 3.7], "optB88-vdW": [-1.74, 0.0, 3.7, 3.7, 3.7], "RPBE": [-0.79, 0.0, 3.7, 3.7, 3.7]}, {"step": "MoF6* → MoF5* + F*", "note": "In DFT further bonds parted beyond its top.", "rev-vdW-DF2": [-1.41, 0.47, 7.6, 8.5, 9.1], "r²SCAN+rVV10": [-1.17, 0.57, 6.5, 7.6, 8.3], "optB88-vdW": [-1.34, 0.46, 7.8, 8.6, 9.2], "RPBE": [-0.85, 0.59, 6.3, 7.4, 8.2], "bonds_at_the_saddle": "Mo–F 3.65 Å", "log10_prefactor": 12.6}, {"step": "MoF5* → MoF4* + F*", "rev-vdW-DF2": [-0.16, 0.04, 12.3, 12.4, 12.4], "r²SCAN+rVV10": [-0.06, 0.06, 12.1, 12.2, 12.3], "optB88-vdW": [-0.16, 0.04, 12.3, 12.4, 12.4], "RPBE": [-0.35, 0.0, 12.8, 12.8, 12.8], "bonds_at_the_saddle": "Mo–F 2.65 Å", "log10_prefactor": 12.7}, {"step": "MoF4* → MoF3* + F*", "note": "In DFT further bonds parted beyond its top.", "rev-vdW-DF2": [-0.81, 0.2, 10.4, 10.7, 11.0], "r²SCAN+rVV10": [-0.93, 0.06, 11.9, 12.0, 12.0], "optB88-vdW": [-0.73, 0.26, 9.8, 10.2, 10.6], "RPBE": [-0.84, 0.2, 10.4, 10.7, 11.0], "bonds_at_the_saddle": "Mo–F 2.32 Å", "log10_prefactor": 12.5}, {"step": "MoF3* → MoF2* + F*", "rev-vdW-DF2": [-0.34, 0.21, 10.9, 11.3, 11.6], "r²SCAN+rVV10": [-0.32, 0.19, 11.1, 11.4, 11.7], "optB88-vdW": [-0.32, 0.19, 11.1, 11.4, 11.7], "RPBE": [-0.53, 0.17, 11.3, 11.6, 11.8], "bonds_at_the_saddle": "Mo–F 2.38 Å", "log10_prefactor": 13.1}, {"step": "MoF2* → MoF* + F*", "note": "Its lowest proposed path had no saddle. Any further barrier is the height of a pose on that path over the lowest one.", "rev-vdW-DF2": [-0.46, 0.04, 12.3, 12.4, 12.4], "r²SCAN+rVV10": [-0.46, 0.03, 12.3, 12.4, 12.4], "optB88-vdW": [-0.43, 0.05, 12.2, 12.3, 12.3], "RPBE": [-0.61, 0.03, 12.4, 12.4, 12.5], "log10_prefactor": 12.7}, {"step": "MoF* → Mo* + F*", "rev-vdW-DF2": [0.84, 1.42, -2.7, -0.1, 1.8], "r²SCAN+rVV10": [0.84, 1.46, -3.2, -0.4, 1.5], "optB88-vdW": [0.85, 1.41, -2.6, 0.0, 1.8], "RPBE": [0.9, 1.64, -5.0, -2.0, 0.1], "bonds_at_the_saddle": "Mo–F 4.12 Å", "log10_prefactor": 12.4}, {"step": "Mo* → Mo(s)", "reaction_energy_eV": {"rev-vdW-DF2": -1.62, "r²SCAN+rVV10": -1.6, "optB88-vdW": -1.6, "RPBE": -1.41}}]}, {"dose": "H2", "sum": "3 H2(g) + 6 F* → 6 HF(g)", "steps": [{"step": "H2(g) → H2*", "times": "3", "rev-vdW-DF2": [-0.06, 0.0, 5.8, 5.7, 5.7], "r²SCAN+rVV10": [-0.05, 0.0, 5.8, 5.7, 5.7], "optB88-vdW": [-0.07, 0.0, 5.8, 5.7, 5.7], "RPBE": [0.01, 0.01, 5.8, 5.7, 5.7]}, {"step": "H2* → 2 H*", "times": "3", "note": "Its top is the highest of several saddles.", "rev-vdW-DF2": [-1.01, 0.17, 9.3, 9.6, 9.8], "r²SCAN+rVV10": [-1.17, 0.12, 9.8, 10.1, 10.2], "optB88-vdW": [-0.96, 0.18, 9.2, 9.5, 9.8], "RPBE": [-0.86, 0.25, 8.5, 8.9, 9.2], "bonds_at_the_saddle": "H–H 0.76 Å", "log10_prefactor": 11.1}, {"step": "F* + H* → HF*", "times": "6", "rev-vdW-DF2": [1.48, 1.8, -5.0, -1.8, 0.5], "r²SCAN+rVV10": [1.64, 1.97, -6.8, -3.3, -0.8], "optB88-vdW": [1.52, 1.85, -5.5, -2.2, 0.1], "RPBE": [1.3, 1.86, -5.7, -2.3, 0.1], "bonds_at_the_saddle": "F–H 1.25 Å", "log10_prefactor": 14.1}, {"step": "HF* → HF(g)", "times": "6", "rev-vdW-DF2": [0.21, 0.21, 11.8, 12.1, 12.2], "r²SCAN+rVV10": [0.22, 0.22, 11.7, 12.0, 12.2], "optB88-vdW": [0.23, 0.23, 11.6, 11.9, 12.1], "RPBE": [0.06, 0.06, 13.0, 13.1, 13.1], "log10_prefactor": 13.9}]}]}, "competing_reactions": {"fastest_steps_of_each_reactant_and_ligand": {"MoF6*": [{"step": "MoF6* + Si* → MoF5* + SiF*", "note": "Its top is the highest of several saddles.", "rev-vdW-DF2": [-1.9, 0.52, 7.8, 8.8, 9.5], "r²SCAN+rVV10": [-1.67, 0.99, 2.8, 4.7, 6.0], "optB88-vdW": [-1.89, 0.41, 9.0, 9.7, 10.3], "RPBE": [-1.3, 0.77, 5.2, 6.6, 7.6], "bonds_at_the_saddle": "Mo–F 1.92 Å, F–Si 2.66 Å", "log10_prefactor": 13.3}, {"step": "MoF6* → MoF5* + F*", "values": "as above"}, {"step": "MoF6* → MoF6(g)", "rev-vdW-DF2": [1.53, 1.53, -0.5, 2.2, 4.1], "r²SCAN+rVV10": [2.25, 2.25, -8.1, -4.1, -1.3], "optB88-vdW": [1.74, 1.74, -2.7, 0.4, 2.5], "RPBE": [0.79, 0.79, 7.4, 8.8, 9.7], "log10_prefactor": 15.7}], "SiCl4*": [{"step": "SiCl4* → SiCl4(g)", "rev-vdW-DF2": [0.4, 0.4, 12.0, 12.6, 12.9], "r²SCAN+rVV10": [0.43, 0.43, 11.8, 12.3, 12.7], "optB88-vdW": [0.51, 0.51, 10.8, 11.6, 12.1], "RPBE": [-0.22, 0.0, 13.0, 13.1, 13.1], "log10_prefactor": 16.1}, {"step": "SiCl4* → SiCl3* + Cl*", "rev-vdW-DF2": [-1.62, 0.53, 6.7, 7.7, 8.4], "r²SCAN+rVV10": [-1.55, 0.66, 5.3, 6.6, 7.4], "optB88-vdW": [-1.54, 0.58, 6.2, 7.2, 8.0], "RPBE": [-0.87, 0.86, 3.2, 4.8, 5.9], "bonds_at_the_saddle": "Si–Cl 2.23 Å", "log10_prefactor": 12.3}], "H2*": [{"step": "H2* → H2(g)", "rev-vdW-DF2": [0.06, 0.06, 11.4, 11.4, 11.3], "r²SCAN+rVV10": [0.05, 0.05, 11.5, 11.4, 11.4], "optB88-vdW": [0.07, 0.07, 11.3, 11.2, 11.2], "RPBE": [-0.01, 0.0, 12.2, 12.0, 11.8], "log10_prefactor": 11.9}, {"step": "H2* → 2 H*", "values": "as above"}, {"step": "H2* + F* → HF* + H*", "note": "Its top is the highest of several saddles.", "rev-vdW-DF2": [0.47, 0.9, 0.8, 2.4, 3.6], "r²SCAN+rVV10": [0.47, 0.92, 0.6, 2.3, 3.5], "optB88-vdW": [0.55, 0.89, 0.9, 2.5, 3.7], "RPBE": [0.44, 1.08, -1.1, 0.9, 2.3], "bonds_at_the_saddle": "H–H 0.77 Å, H–F 1.89 Å", "log10_prefactor": 10.4}]}, "the_precursor_alone": {"about": "One dose and purge of the precursor on the clean face at 400 °C, in rev-vdW-DF2's simulation.", "gases_given_off_less_taken_up_per_nm2": {"MoF6(g)": -32, "MoF5(g)": 31, "SiF4(g)": 5.6, "MoF4(g)": 1.1}, "left_on_each_nm2": {"F*": 14}, "one_of_its_routes": "MoF6(g) → MoF5(g) + F*", "steps": [{"step": "MoF6(g) → MoF6*", "values": "as above"}, {"step": "MoF6* → MoF5* + F*", "values": "as above"}, {"step": "MoF5* → MoF5(g)", "rev-vdW-DF2": [2.6, 2.6, -7.8, -3.1, 0.1], "r²SCAN+rVV10": [2.86, 2.86, -10.6, -5.4, -1.9], "optB88-vdW": [2.7, 2.7, -8.9, -4.0, -0.7], "RPBE": [1.17, 1.17, 7.4, 9.4, 10.8], "log10_prefactor": 19.7}]}, "by_thermodynamics": {"about": "Each reactant's most favourable overall reaction by itself or with the film, whatever its rate, among the calculated solids and this network's gases, by rev-vdW-DF2's free energy at 300 °C.", "MoF6": {"reaction": "11/8 Mo5Si3(s) + MoF6(g) → 21/8 Mo3Si(s) + 3/2 SiF4(g)", "electronic energy, and free energy at 200, 300 and 400 °C with each gas at 1 bar, in eV": {"rev-vdW-DF2": [-5.05, -5.32, -5.37, -5.43], "r²SCAN+rVV10": [-5.55, -5.81, -5.87, -5.93], "optB88-vdW": [-5.17, -5.44, -5.49, -5.55], "RPBE": [-4.84, -5.1, -5.16, -5.22]}, "agreement": "The functionals agree on the sign at 300 °C, where they differ by up to 0.71 eV, or 13% of its mean size."}, "SiCl4": "none", "H2": "none"}, "decomposition_in_the_gas": {"method": "Single points in Gaussian bases in our DFT code, on PBE0-D3(BJ) structures, for the single steps that a search with the learned potential OrbMol-v2 found likeliest. Saddles have transition-state theory's rates, and bonds that break without one a ceiling, from rejoining at every collision. The rates are for 10 Pa of the vapour in 100 Pa of N2, and are forward ones alone, so less is lost where the products rejoin. Surfaces, chains and routes of several steps aren't counted, and can be far faster. Against 5 measured rates of silanes' and aluminium alkyls' eliminations at high pressure, the rates were off by a mean factor of 18.1 in ωB97M-V, 19.8 in PBE0-D3(BJ) and 86.0 in r²SCAN-D4. As free-energy barriers, in ωB97M-V, 8 differences between them of over 0.2 eV (0.68 on average) were 29% off, and 100% had the right sign. So ωB97M-V missed our pass mark (tenfold, with differences under 50% off and 85% right in sign). No transition metal's rate was checked, nor the slowing at low pressure. These rates aren't in the simulation.", "MoF6": {"fastest_at_400_°C": "MoF6 → MoF5 + F", "log10 of a ceiling on the calculated channels' forward rate per second at 200, 300 and 400 °C": {"ωB97M-V": [-19.4, -12.8, -8.2], "PBE0-D3(BJ)": [-20.0, -13.2, -8.6], "r²SCAN-D4": [-26.0, -18.2, -12.8], "ωB97M(2)": [-21.4, -14.5, -9.6], "CCSD(T)": [-19.9, -13.2, -8.6]}}, "SiCl4": {"fastest_at_400_°C": "SiCl4 → SiCl3 + Cl", "log10 of a ceiling on the calculated channels' forward rate per second at 200, 300 and 400 °C": {"ωB97M-V": [-33.7, -25.2, -19.3], "PBE0-D3(BJ)": [-31.8, -23.6, -18.0], "r²SCAN-D4": [-31.6, -23.5, -17.9], "ωB97M(2)": [-33.3, -24.9, -19.1], "CCSD(T)": [-32.7, -24.4, -18.6]}}, "H2": {"fastest_at_400_°C": "H2 → 2 H", "log10 of a ceiling on the calculated channels' forward rate per second at 200, 300 and 400 °C": {"ωB97M-V": [-39.8, -31.6, -25.8], "PBE0-D3(BJ)": [-38.0, -30.1, -24.5], "r²SCAN-D4": [-39.4, -31.3, -25.6], "ωB97M(2)": [-39.8, -31.6, -25.8], "CCSD(T)": [-40.2, -31.9, -26.1]}}}}, "simulated_growth": {"about": "Simulated every 25 °C. Growth is the metal's atoms a nm² in the last cycle, and counts from 0.15. It's unlimited, as in chemical vapour deposition, if it's over 30 or if a dose of the precursor by itself still deposits over a quarter as much after 200 to 1,900 s of it, on the shared steps, which lack any traps or routes that this cycle's add. That deposit may then still be changing, by tenfold or more. What one reactant deposits otherwise is named at about that share, and etching is a net loss of the metal. Such rates assume an endless supply of gas. Self-limited growth needn't be saturated, since the cycle may clear the residues that stop a reactant by itself. A window is where growth is self-limited, the metal's share of the deposit is within 9 at.% of the film's, the precursor doesn't go on depositing with its residues, and no foreign solid is named. One is named only if it's favoured at the end of every dose (in unlimited growth, of the precursor's), among the elements and the incomplete set of compounds, nearly all binary, that were calculated. The face also has to hold over one atom a nm² of each of its foreign elements, even if only in whole ligands, so a solid may be favoured within a window too. Of several, the one that gains most for each of its atoms is named, though another may be more stable. All four functionals put every checked deposition from a halide, a carbonyl or RuO4 too far uphill, by about half of its enthalpy's mean size, so a lack of growth, or etching, may be false even where they agree.", "doubt": "Near or below the simulated amounts of F*, DFT's layers rebuild the face or react, so their saturation is unsure, and a real face may go on reacting.", "rev-vdW-DF2": {"outcomes": {"50 to 375 °C": "no growth of Mo5Si3", "400 to 600 °C": "self-limited growth, off the film's composition", "625 to 650 °C": "no growth of Mo5Si3"}, "°C": [100, 150, 200, 250, 300, 350, 400], "Mo in a cycle": [0, 0, 0, 0, 0, 0.027, 0.16], "Si in a cycle": [-0.006, 0, 0, -0.005, 0, 0, 0], "Mo from the precursor alone": [0, 0, 0, 0, 0, 0, 0], "where_the_film_loses_almost_only_Si,_which_can't_last": "100 and 250 to 275 °C", "at_375_°C_where_the_cycles_give_no_growth": {"left_on_each_nm2": {"Cl*": 2.7, "F*": 1.1}, "most_limiting_step": "MoF* → Mo* + F*, in the dose and purge of MoF6. Its barrier on the bare face is 1.42 eV. Made ten times faster both ways, it raises the growth a few cycles later from 0.077 to 0.53, the most of 18 tried that pile up no residue. Over the last 20 of 200 more cycles the mean growth is 0.53 with that haste, and 0.077 without. It makes a bare adatom, which real growth may not need."}}, "r²SCAN+rVV10": {"outcomes": {"50 to 250 °C": "no growth of Mo5Si3, with solid MoF3 favoured", "275 to 550 °C": "no growth of Mo5Si3", "575 to 650 °C": "etching"}, "°C": [100, 150, 200, 250, 300, 350, 400], "Mo in a cycle": [0, 0, 0, 0, 0, 0, 0], "Si in a cycle": [0, 0, 0, 0, 0, -0.041, 0], "Mo from the precursor alone": [0, 0, 0, 0, 0, 0, 0], "still_changing_in_the_last_cycle": "125 and 350 °C", "where_the_film_loses_almost_only_Si,_which_can't_last": "325 °C", "at_400_°C_where_the_cycles_give_no_growth": {"left_on_each_nm2": {"F*": 3.6, "Cl*": 2.8}, "most_limiting_step": "MoF* → Mo* + F*, in the dose and purge of MoF6. Its barrier on the bare face is 1.46 eV. Made ten times faster both ways, it raises the growth a few cycles later from 0.0012 to 0.013, the most of 19 tried that pile up no residue. Over the last 20 of 200 more cycles the mean growth is 0.013 with that haste, and 0.0012 without. It makes a bare adatom, which real growth may not need."}}, "optB88-vdW": {"outcomes": {"50 to 75 °C": "no growth of Mo5Si3", "100 to 150 °C": "no growth of Mo5Si3, with solid MoF3 favoured", "175 to 450 °C": "no growth of Mo5Si3", "475 to 500 °C": "self-limited growth, off the film's composition", "525 °C": "etching", "550 to 575 °C": "no growth of Mo5Si3", "600 to 650 °C": "etching"}, "°C": [100, 150, 200, 250, 300, 350, 400], "Mo in a cycle": [0, 0, 0, 0, 0, 0, 0.019], "Si in a cycle": [0, 0, 0, 0, 0, 0, 0], "Mo from the precursor alone": [0, 0, 0, 0, 0, 0, 0], "where_the_film_loses_almost_only_Si,_which_can't_last": "75 and 225 °C", "at_400_°C_where_the_cycles_give_no_growth": {"left_on_each_nm2": {"Cl*": 2.5, "F*": 1.2}, "most_limiting_step": "MoF* → Mo* + F*, in the dose and purge of MoF6. Its barrier on the bare face is 1.41 eV. Made ten times faster both ways, it raises the growth a few cycles later from 0.019 to 0.17, the most of 18 tried that pile up no residue. Over the last 20 of 200 more cycles the mean growth is 0.17 with that haste, and 0.019 without. It makes a bare adatom, which real growth may not need."}}, "RPBE": {"outcomes": {"50 to 400 °C": "no growth of Mo5Si3", "425 to 550 °C": "etching", "575 to 650 °C": "etching; a dose converts or removes nearly all of the main solid within reach, so the amounts may depend on that assumed depth"}, "°C": [100, 150, 200, 250, 300, 350, 400], "Mo in a cycle": [0, 0, 0, 0, 0, -0.0072, -0.085], "Si in a cycle": [0, -0.0063, 0, 0, 0, 0, -0.051], "Mo from the precursor alone": [0, 0, 0, 0, 0, 0, 0], "still_changing_in_the_last_cycle": "200 and 350 °C", "where_the_film_loses_almost_only_Si,_which_can't_last": "150 to 175 and 325 °C", "at_400_°C_where_the_cycles_give_no_growth": {"left_on_each_nm2": {"F*": 2.8}}}, "rev-vdW-DF2, if every adsorbate crowds every other": {"50 to 425 °C": "no growth of Mo5Si3", "450 to 650 °C": "self-limited growth, off the film's composition"}, "rev-vdW-DF2, if a metal atom can join or leave the film with one halogen, as at a kink": {"50 to 275 °C": "no growth of Mo5Si3", "300 to 350 °C": "etching", "375 to 650 °C": "etching; a dose converts or removes nearly all of the main solid within reach, so the amounts may depend on that assumed depth"}}, "one_simulated_cycle": {"about": "Cycle 8 of rev-vdW-DF2's simulation at 400 °C, on each nm². Only the largest amounts are given.", "doses": [{"dose": "MoF6", "gases_given_off_less_taken_up": {"MoF6(g)": -13, "MoF5(g)": 12, "MoF4(g)": 0.5}, "left_after_its_purge": {"F*": 14, "Cl*": 2.2}, "change_in_solids": {"Mo(s)": 0.16}}, {"dose": "SiCl4", "gases_given_off_less_taken_up": {"SiCl4(g)": -0.2, "SiF4(g)": 0.2}, "left_after_its_purge": {"F*": 13, "Cl*": 3.1}, "change_in_solids": {}}, {"dose": "H2", "gases_given_off_less_taken_up": {"HF(g)": 13, "H2(g)": -7.0, "HCl(g)": 0.82}, "left_after_its_purge": {"Cl*": 2.2, "F*": 0.18}, "change_in_solids": {}}]}, "simulated_window_up_to_400_°C": {"rev-vdW-DF2": "none", "r²SCAN+rVV10": "none", "optB88-vdW": "none", "RPBE": "none", "agreement": "No functional has one.", "rev-vdW-DF2, if every adsorbate crowds every other": "none", "rev-vdW-DF2, if a metal atom can join or leave the film with one halogen, as at a kink": "none", "self-limited growth, without the window's other conditions": {"rev-vdW-DF2": "400 °C", "r²SCAN+rVV10": "none", "optB88-vdW": "none", "RPBE": "none"}}}